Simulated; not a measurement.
{"formula": "RhPdAuBi", "space_group": "F-43m", "property": "Bader charges", "method": {"name": "r²SCAN, with Bader's analysis of the density", "program": "our DFT code", "known_error": "In our tests on over 100 crystals, our DFT code's and VASP's mean charges of an element differed by 0.01 e in the median, and by about 0.3 e at most, in perchlorates, where our DFT code's match a calculation with all the electrons."}, "notes": ["A Bader charge is not an oxidation state: in a salt it's usually smaller, and in an alloy it also counts how the atoms share the space.", "Our own script averages the atoms' charges, and gives any maximum of the density on a bond between two like atoms of a non-metal or metalloid to those atoms.", "Electrons between the atoms, as in an electride, count as an atom's unless the density has a maximum there.", "The values leave out spin–orbit coupling."], "values": {"mean_charges_e": {"Rh": -0.19, "Pd": -0.14, "Au": -0.32, "Bi": 0.65}, "mean_basin_volumes_Å3": {"Rh": 16.8, "Pd": 16.3, "Au": 18.8, "Bi": 19.0}}, "structure": {"cell": {"a": 6.57}, "sites": [["Rh", "4a", 0, 0, 0], ["Pd", "4b", 0.5, 0.5, 0.5], ["Au", "4c", 0.25, 0.25, 0.25], ["Bi", "4d", 0.75, 0.75, 0.75]], "relaxed_in": "r²SCAN", "starting_structure": "a calculated one from the Alexandria database"}, "ground_state": {"method": "r²SCAN", "program": "our DFT code", "energy_above_hull_meV_per_atom": 118, "magnetic_order": "none"}, "run_times": {"this_property": ["Our DFT code, r²SCAN single point with Bader charges (4 atoms, 14×14×14 k-mesh): 11 s on 4 vCPUs (AMD EPYC)."]}}